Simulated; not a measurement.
{"formula": "CoB", "space_group": "Pnma", "property": "relaxed structure and ground state", "method": {"name": "PBE0", "program": "dft", "in_general": "The crystal is relaxed with density functional theory in a plane-wave PAW code, using PBE0, a hybrid functional with a quarter of exact exchange, with spin. DFT starts from a learned potential's guess (PET-MAD or PET-OMat) where that lies near the starting structure, and from the starting structure too where the guess goes far. A few collinear magnetic orders are tried wherever a moment survives, and the relaxation keeps the starting symmetry unless such an order lowers it. All this is at 0 K, for perfectly ordered crystals, without zero-point energy, spin–orbit coupling, a Hubbard U or long-range dispersion forces. Here r²SCAN relaxes each crystal first and searches its magnetic orders. PBE0 then relaxes it again on a coarser k-mesh, and its energy is corrected to the usual mesh by the change that r²SCAN shows between the two. In HSE06, where we tested it, that leaves an error of about 2 meV per atom in an insulator, and up to 20 in a metal. Where both functionals give a crystal no moments and a gap of over 0.15 eV, and r²SCAN shows that the coarser mesh displaces its structure, that is corrected in the same way.", "caveats": ["The hcp Co that was compared keeps the crystal's symmetry. In our tests in HSE06, a state of its d orbitals with lower symmetry lay up to 0.11 eV per atom below that, though still above fcc Co.", "If this gap lies between the filled and the empty d levels of Co, a hybrid may overstate it, since in pyrite HSE06 sets such levels over 1 eV farther apart than GW does (Zhang and Jiang, 2021, Front. Chem. 9, 747972)."]}, "notes": ["The hcp Co that was compared keeps the crystal's symmetry. In our tests in HSE06, a state of its d orbitals with lower symmetry lay up to 0.11 eV per atom below that, though still above fcc Co."], "caution": "Some of these results are doubtful; see the notes after them.", "values": {"volume_Å3_per_atom": 7.41, "density_g_per_cm3": 7.82, "formation_energy_eV_per_atom": -0.04, "band_gap_eV": 0.54, "least_direct_gap_eV": 0.54, "magnetic_order": "none"}, "structure": {"cell": {"a": 5.041, "b": 3.051, "c": 3.854}, "sites": [["Co", "4c", 0.1775, 0.25, 0.1289], ["B", "4c", 0.0319, 0.25, 0.6264]], "relaxed_in": "PBE0", "starting_structure": "a measured one from the Crystallography Open Database", "before_relaxation": {"space_group": "Pnma", "cell": {"a": 5.243, "b": 3.037, "c": 3.948}, "sites": [["Co", "4c", 0.18, 0.25, 0.125], ["B", "4c", 0.037, 0.25, 0.64]]}}, "measured": ["Measured at an unlisted temperature: a = 5.243 Å, b = 3.037 Å and c = 3.948 Å (Wyckoff, Crystal Structures, volume 1, 1963; COD 9008945). The relaxed volume is 5.7% smaller. In the measured cell, the relaxed fractional coordinates put every atom within 0.06 Å of its measured place."], "notes_on_the_results": {"notes": ["Relaxed CoB: space group Pnma, 8 atoms in the primitive cell, 7.41 Å³ per atom, 7.82 g/cm³", "Neighbours: Co has 7 B at 2.04 to 2.11 Å and 8 Co (2 at 2.55, 4 at 2.56 and 2 at 2.69 Å). B has 2 B at 1.84 Å (112° apart) and 7 Co at 2.04 to 2.11 Å.", "Formation energy: −0.040 eV per atom, from ferromagnetic fcc Co (space group Fm-3m; PBE0 puts this form 130 meV per atom lower than hcp Co) and α-rhombohedral B (space group R-3m).", "Magnetism: no moments. No lower state with moments came from a search in r²SCAN, or from a start with high spins in PBE0.", "A second start, with a U on the open shells, didn't converge in at least one of the states that were compared. So a lower state may have been missed, which can lie 0.2 eV per atom below this one.", "r²SCAN had relaxed the crystal to 7.55 Å³ per atom.", "Band gap (PBE0): 0.54 eV, direct, at Γ. If this gap lies between the filled and the empty d levels of Co, a hybrid may overstate it, since in pyrite HSE06 sets such levels over 1 eV farther apart than GW does (Zhang and Jiang, 2021, Front. Chem. 9, 747972). On this structure r²SCAN has no gap. PBE0 is meant for wide gaps. In our tests, those that it put under 5 eV were 0.5 eV too wide on average, though ZnO's and AgCl's were a little too narrow."], "on_the_method": {"caveats": ["On this structure r²SCAN has no gap. PBE0 is meant for wide gaps. In our tests, those that it put under 5 eV were 0.5 eV too wide on average, though ZnO's and AgCl's were a little too narrow."]}}, "run_times": {"this_calculation": ["r²SCAN single point, 11 runs (8 atoms): from 4 s (250 k-points) to 17 s (504 k-points, spin-polarised, light settings) on 4 vCPUs (AMD EPYC), summing to 1.9 min.", "r²SCAN single point, 2 runs (16 atoms, 288 k-points, spin-polarised, light settings): 7 to 12 s each on 16 vCPUs (AMD EPYC).", "r²SCAN relaxation (8 atoms, 600 k-points, 12 steps): 10 s on 16 vCPUs (AMD EPYC).", "PBE0 single point, 3 runs (8 atoms): from 13 s (324 k-points) to 26 s (250 k-points, spin-polarised) on 16 vCPUs, summing to 59 s.", "PBE0 single point, with its SCF unconverged, 2 runs (8 atoms, 250 k-points, spin-polarised): 37 to 59 s each on 16 vCPUs (AMD EPYC).", "PBE0 relaxation (8 atoms, 250 k-points, 7 steps): 33 s on 16 vCPUs (AMD EPYC).", "r²SCAN single point with band energies, 3 runs (8 atoms, 756 k-points): from 5 s (bands at 550 k-points) to 8 s (bands at 952 k-points) on 16 vCPUs, summing to 19 s.", "r²SCAN single point with band energies, 2 runs (8 atoms, 756 k-points): 5 s (bands at 16 k-points) and 6 s (bands at 14 k-points) on 4 vCPUs (AMD EPYC).", "PBE0 single point with band energies, 2 runs (8 atoms, 324 k-points, bands at 5 k-points): 14 to 21 s each on 16 vCPUs.", "Together these used 80 vCPU-minutes."]}}